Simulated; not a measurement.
{"material": "amorphous Si₈₄Sr₁₆ oxide", "nominal_atomic_percent": {"O": 64.79, "Si": 29.58, "Sr": 5.63}, "how_its_cells_were_made": "The learned potential PET-MAD-S 1.6 cooled 6 melts of about 100 atoms (starting temperature 4000 to 4400 K) at 88 to 97 K/ps, with its pressure corrected to DFT's, to 45% of their starting temperature, and then to 300 K in a few ps. VASP, in r²SCAN+rVV10 without spin, then relaxed each glass's atoms and volume at 0 K. Springs kept the hot anions from pairing. So fast a quench leaves more disorder than a real glass has, and the composition may really crystallise or unmix.", "cell": "Number 2 of 6. One cell's values scatter about the glass's.", "atoms_in_the_cell": {"O": 65, "Si": 30, "Sr": 5}, "structure": {"method": "A learned potential's quench, last relaxed in r²SCAN+rVV10 by our DFT code.", "cubic_cell_side_angstrom": 11.289, "positions_angstrom": {"O": [[4.98, 1.81, 6.78], [11.14, 5.39, 11.25], [5.81, 6.09, 2.04], [1.66, 1.72, 10.61], [5.88, 9.83, 4.22], [3.87, 1.33, 9.13], [3.89, 2.35, 1.2], [3.86, 3.8, 5.52], [4.68, 6.13, 4.41], [4.75, 6.22, 9.94], [8.06, 0.64, 6.81], [6.17, 7.91, 8.39], [1.94, 4.32, 1.21], [10.67, 5.1, 6.16], [8.29, 11.16, 0.61], [3.96, 4.28, 2.79], [2.01, 10.73, 9.32], [7.45, 6.93, 10.06], [3.35, 1.29, 4.77], [10.3, 7.73, 6.01], [3.65, 0.07, 0.05], [6.0, 1.55, 0.16], [6.39, 9.57, 10.5], [8.65, 8.93, 10.75], [6.23, 4.66, 5.96], [0.18, 7.83, 10.18], [5.21, 0.11, 2.17], [2.12, 5.96, 10.03], [1.61, 6.2, 6.99], [9.2, 6.06, 4.21], [4.46, 8.95, 2.11], [8.12, 3.34, 7.3], [3.28, 8.06, 11.2], [8.46, 2.33, 11.23], [10.56, 0.63, 10.91], [4.24, 6.06, 6.95], [1.03, 3.63, 7.47], [1.95, 2.37, 2.88], [0.99, 9.78, 7.01], [6.98, 9.37, 1.84], [3.54, 10.86, 7.22], [6.91, 4.07, 0.79], [0.99, 2.36, 5.19], [7.45, 1.99, 2.38], [1.78, 8.9, 1.98], [8.34, 2.39, 4.87], [5.74, 2.3, 4.35], [5.95, 11.12, 8.13], [10.89, 5.03, 2.48], [8.04, 9.55, 8.29], [10.63, 2.85, 9.54], [1.17, 11.25, 3.97], [8.36, 6.0, 6.73], [7.18, 4.31, 3.4], [8.51, 5.9, 1.72], [6.68, 5.08, 8.5], [3.23, 6.72, 2.2], [10.27, 1.97, 6.74], [3.02, 8.14, 5.85], [11.06, 5.71, 8.71], [8.31, 0.6, 9.35], [1.39, 1.09, 7.46], [10.42, 7.7, 2.49], [11.1, 2.92, 0.82], [3.15, 7.79, 8.51]], "Si": [[4.4, 5.84, 2.83], [4.66, 0.97, 0.94], [7.53, 9.74, 0.39], [9.81, 6.27, 2.72], [1.92, 10.86, 7.67], [0.08, 2.1, 10.7], [7.13, 2.45, 0.87], [5.63, 9.89, 2.68], [8.72, 2.08, 6.41], [0.33, 4.4, 1.2], [7.58, 11.14, 8.14], [0.58, 2.26, 6.72], [2.94, 7.1, 7.03], [3.14, 8.23, 1.55], [7.37, 4.77, 7.06], [4.46, 2.3, 5.32], [2.76, 0.65, 10.12], [2.91, 3.31, 2.03], [7.18, 2.74, 3.8], [3.33, 7.05, 9.96], [4.58, 0.68, 7.84], [7.35, 8.58, 9.55], [7.12, 5.15, 2.02], [1.8, 1.37, 4.17], [9.66, 6.32, 5.73], [0.54, 6.3, 10.08], [8.95, 0.83, 10.79], [6.13, 6.46, 9.17], [0.47, 5.12, 7.33], [4.71, 5.16, 5.69]], "Sr": [[10.54, 8.73, 8.12], [9.02, 4.5, 10.06], [11.06, 9.25, 0.82], [1.0, 8.95, 4.5], [5.2, 9.06, 6.23]]}}, "density": {"method": "The volume that VASP's r²SCAN+rVV10 gave after the learned potential's quench.", "known_error": "It was 4% from the measured density (root mean square) in 45 oxide glasses and dense films.", "g_per_cm3": 2.68}, "thermal_conductivity": {"method": "Calculated by the harmonic theory of Allen and Feldman, in r²SCAN+rVV10 without spin, by our plane-wave PAW DFT code. That relaxed the cell's atoms again at its volume, to 0.003 eV/Å, and found its force constants by perturbation theory, at 500 eV and Γ. They were interpolated to 4×4×4 wavevectors, with the long-ranged forces of the Born charges. A mode's diffusivity sums its couplings to the others by the heat flux, and we gave that sum's delta function a Gaussian's standard deviation of 1.5 meV, which is four spacings of the lower half of the modes. The modes have Bose–Einstein statistics, and the structure is frozen at every temperature. Anharmonicity, the long free paths of sound waves, any electrons' heat and a film's interfaces are left out.", "known_error": "It usually reads low, and it failed its check on films. For about 55 bulk oxide glasses at room temperature, it gave a median 0.8 of the measured value, and 0.65 to 1.1 for eight in ten. About a quarter of those were measured as diffusivities, which we multiplied by our own heat capacities. For 19 oxide and nitride films the median was 0.8 too, but that range was 0.5 to 1.6, and it predicted the changes between one laboratory's films no better than assuming none. In–Zn and In–Ga–Zn oxides read 0.45 to 0.75, and no oxide of Hf or Zr could be checked. Other temperatures are nearly unchecked, and the cold values can be much lower still, as Si₃N₄'s was at 100 K.", "at_300_k_w_per_m_k": 0.764, "along_x_y_and_z_at_300_k_w_per_m_k": [0.919, 0.601, 0.773], "by_temperature_w_per_m_k": {"100 K": 0.389, "150 K": 0.531, "200 K": 0.632, "250 K": 0.707, "300 K": 0.764, "400 K": 0.845, "500 K": 0.897, "600 K": 0.931}}, "dielectric_response": {"method": "Perturbation theory in r²SCAN+rVV10 by our DFT code, on a shifted 2×2×2 mesh, with the ions' part from the harmonic modes at Γ. One soft mode can dominate that part in a cell.", "known_error": "These weren't themselves checked against measurements. In 356 oxide cells both constants were a median 2% above those of a method in VASP, whose static constant erred by about 25% against measured oxides. That one was 1.6 to 1.8 times too high for five of nine films with much La or Zr, and only 0.4 to 0.6 of the four highest measured constants, those of Nb₂O₅, SrTa₂O₆, LaLuO₃ and a bismuth borate.", "electronic_dielectric_constant": 2.34, "static_dielectric_constant": 5.45, "mean_born_charges_e": {"O": -1.65, "Si": 3.18, "Sr": 2.42}}, "run_times": ["r²SCAN+rVV10 relaxation, perturbation theory with a field and Allen–Feldman sums in our DFT code (100 atoms): 411 s on 16 vCPUs (AMD EPYC)."]}